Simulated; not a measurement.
{"formula": "RbTlAgCl3", "space_group": "P2_1/m", "property": "electric field gradients and quadrupole couplings", "method": {"name": "r²SCAN+rVV10", "program": "dft", "known_error": "In our tests on 74 crystals, 83 quadrupole couplings of various elements lay typically 10% from the measured ones, and within 25% four times in five, though small ones can be far off."}, "notes": ["The gradients are for atoms at rest. Vzz is the tensor's principal value of largest size. A coupling is the size of eQVzz/h, for the isotope's tabulated quadrupole moment Q (Stone, IAEA, INDC(NDS)-0833, 2021). A site's number counts its element's sites in the structure's order.", "Spin–orbit coupling is left out, which can move the gradients at and beside Tl. In our tests it moved some heavy elements' by next to nothing, and Bi's in Bi₂Se₃ by over half.", "We haven't compared a gradient at Tl with measurement, so the known error doesn't cover it.", "The remaining notes are on the crystal's structure and ground state.", "r²SCAN+rVV10 puts Cu's and Ag's filled d levels too high, so such a compound's gap is typically 1 to 2 eV too narrow, and can close."], "values": {"sites": {"Rb": {"Vzz_1e21_V_per_m2": -2.51, "asymmetry": 0.34, "isotope": "87Rb", "quadrupole_coupling_size_MHz": 8.11, "highest_NQR_line_MHz": 4.13}, "Tl": {"Vzz_1e21_V_per_m2": 6.35, "asymmetry": 0.37}, "Ag": {"Vzz_1e21_V_per_m2": -3.44, "asymmetry": 0.38}, "Cl1": {"Vzz_1e21_V_per_m2": -3.24, "asymmetry": 0.06, "Vzz_axis": "along c (towards a neighbouring Rb)", "isotope": "35Cl", "quadrupole_coupling_size_MHz": 6.39, "highest_NQR_line_MHz": 3.2}, "Cl2": {"Vzz_1e21_V_per_m2": -6.29, "asymmetry": 0.13, "Vzz_axis": "along c", "isotope": "35Cl", "quadrupole_coupling_size_MHz": 12.4, "highest_NQR_line_MHz": 6.23}, "Cl3": {"Vzz_1e21_V_per_m2": 8.72, "asymmetry": 0.18, "Vzz_axis": "towards a neighbouring Ag", "isotope": "35Cl", "quadrupole_coupling_size_MHz": 17.2, "highest_NQR_line_MHz": 8.66}}}, "structure": {"cell": {"a": 9.282, "b": 4.316, "c": 9.402, "beta": 92.16}, "sites": [["Rb", "2e", 0.124, 0.25, 0.191], ["Tl", "2e", 0.6464, 0.25, 0.1964], ["Ag", "2e", 0.5694, 0.25, 0.5994], ["Cl", "2e", 0.1296, 0.25, 0.8521], ["Cl", "2e", 0.3021, 0.25, 0.499], ["Cl", "2e", 0.6211, 0.25, 0.8663]], "relaxed_in": "r²SCAN+rVV10", "starting_structure": "a calculated one from the Alexandria database"}, "ground_state": {"method": "r²SCAN+rVV10", "program": "dft", "energy_above_hull_meV_per_atom": 56, "magnetic_order": "none"}, "notes_on_the_results": {"notes": ["By Löwdin's projections, Cl1's p orbital along the axis of Vzz holds 1.94 electrons, and the two across it 1.85 each on average; Cl2's p orbital along the axis of Vzz holds 1.90 electrons, and the two across it 1.84 each on average; Cl3's p orbital along the axis of Vzz holds 1.77 electrons, and the two across it 1.90 each on average. These counts move charge from anions to cations, so they compare only between sites with like neighbours, and to about 0.03 electron. In our tests an imbalance of under 0.2 electron followed the gradient poorly."]}, "run_times": {"this_property": ["r²SCAN+rVV10 single point with electric field gradients (12 atoms, 108 k-points): 9 s on 16 vCPUs (AMD EPYC).", "r²SCAN+rVV10 single point (12 atoms, 108 k-points): 10 s on 16 vCPUs (Intel Xeon).", "Together these used 5.1 vCPU-minutes."]}}